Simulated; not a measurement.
{"material": "Pb(001) on NbB(010) (CrB structure)", "family": "metal films on borides", "design": {"metal": "Pb(001)", "substrate": "NbB(010)"}, "interface": "Pb(001) on NbB(010) (CrB structure)", "metal_structure": "fcc", "model": "A clean film on a clean face, at 0 K. It is strained to a common cell with at least six of its atoms to a layer, and never to a smaller one or a multiple of that, even where the two lattices match, so it usually meets the face at many different sites. The work of adhesion is the work to part them, or twice the metal's surface energy if that is less. The contact angle follows from it by the Young–Dupré equation.", "method": "r²SCAN+rVV10 with PAW at 450 eV, in the DFT code. The learned potential PET-MAD searched for the face's reconstruction and the film's placing, and DFT relaxed the lowest that it found, with the ceramic's lower half held and the film's outer layers rigid. There is no dipole correction. Each material's crystal and surface energy, and an insulator's band edges, were calculated once beforehand, and aren't among this design's timed runs.", "check_against_measurements": {"summary": "The work of adhesion was compared with published wetting, mostly read at second hand (Samsonov 1973, Passerone 2006 and 2007, and others). Nearly all is of liquid drops, whose works were divided by 0.78, the median ratio of the liquids' measured tensions to the calculated surface energies. On 18 pairs, changes were 1.21 J/m² off, against 1.36 for predicting none. All 18 were calculated to wet fully, though 13 were measured at over 90°, perhaps on oxidised faces. Each value is then twice the metal's surface energy, whatever the substrate. With one disputed pair, Cu on TiB₂, the method is no better than predicting no change. The height is unchecked. Those pairs are all on TiB₂, ZrB₂ and HfB₂, so the other borides are unchecked, as are films of Sb, Bi and compounds.", "properties": {"work of adhesion": {"bar": "missed, with an error in a change of 1.21 J/m² where at most 0.45 was allowed, and 55% of signs right where 80% were needed", "least_change_taken_as_resolved": "1.3 J/m²"}}}, "caution": "Some of these results are doubtful; see the notes after them.", "work_of_adhesion_J_per_m2": 0.93, "work_to_part_J_per_m2": 2.59, "work_to_part_before_sides_relax_J_per_m2": 3.0, "work_to_part_by_PET_MAD_J_per_m2": 2.12, "given_back_as_sides_relax_J_per_m2": {"film": 0.36, "ceramic": 0.05}, "contact_angle_degrees": 0, "metal_surface_energy_J_per_m2": 0.47, "ceramic_surface_energy_mean_of_both_faces_J_per_m2": 3.72, "first_layer_above_highest_ceramic_atom_angstrom": 2.16, "first_layer_to_nearest_ceramic_atom": {"Pb–Nb": {"least_angstrom": 2.99, "mean_angstrom": 3.09, "film_atoms": 8, "film_atoms_near_the_least": 8, "near_means_within_angstrom": 0.35}, "Pb–B": {"least_angstrom": 2.99, "mean_angstrom": 3.03, "film_atoms": 8, "film_atoms_near_the_least": 8, "near_means_within_angstrom": 0.35}}, "in_the_top_angstrom_of_a_cell_of_the_bare_face": "1 Nb and 1 B", "area_angstrom2": 93.7, "film_principal_strains": [-0.0029, -0.0423], "angle_as_laid_between_film_shortest_in_plane_bond_and_face_shortest_repeat_degrees": 46.2, "k_mesh": [3, 3, 1], "crystals": ["NbB is indexed in Cmcm, with a = 3.293 Å, b = 8.729 Å, c = 3.163 Å, as DFT relaxed it. It started from the Crystallography Open Database's entry 1511254, which PET-MAD relaxed first."], "structure_relaxed_by_PET_MAD": {"cell_angstrom": [[0.0, 9.489, 0.0], [-9.879, 0.0, 0.0], [0.0, 0.0, 28.602]], "elements": ["Nb", "Nb", "Nb", "Nb", "Nb", "Nb", "Nb", "Nb", "Nb", "B", "B", "B", "B", "B", "B", "B", "B", "B", "B", "B", "B", "B", "B", "B", "B", "B", "B", "Nb", "Nb", "Nb", "Nb", "Nb", "Nb", "Nb", "Nb", "Nb", "Nb", "Nb", "Nb", "Nb", "Nb", "Nb", "Nb", "Nb", "Nb", "B", "B", "B", "B", "B", "B", "B", "B", "B", "B", "B", "B", "B", "B", "B", "B", "B", "B", "Nb", "Nb", "Nb", "Nb", "Nb", "Nb", "Nb", "Nb", "Nb", "Pb", "Pb", "Pb", "Pb", "Pb", "Pb", "Pb", "Pb", "Pb", "Pb", "Pb", "Pb", "Pb", "Pb", "Pb", "Pb", "Pb", "Pb", "Pb", "Pb", "Pb", "Pb", "Pb", "Pb", "Pb", "Pb", "Pb", "Pb", "Pb", "Pb", "Pb", "Pb"], "positions_angstrom": [[-9.879, 2.371, 5.5], [-3.293, 2.371, 5.5], [-6.586, 2.371, 5.5], [-9.879, 5.534, 5.5], [-3.293, 5.534, 5.5], [-6.586, 5.534, 5.5], [-9.879, 8.697, 5.5], [-3.293, 8.697, 5.5], [-6.586, 8.697, 5.5], [-1.647, 0.79, 6.255], [-4.94, 0.79, 6.255], [-8.233, 0.79, 6.255], [-1.647, 3.953, 6.255], [-4.94, 3.953, 6.255], [-8.233, 3.953, 6.255], [-1.647, 7.116, 6.255], [-4.94, 7.116, 6.255], [-8.233, 7.116, 6.255], [-1.646, 2.372, 7.205], [-4.939, 2.372, 7.205], [-8.232, 2.372, 7.205], [-1.646, 5.535, 7.205], [-4.939, 5.535, 7.205], [-8.232, 5.535, 7.205], [-1.646, 8.698, 7.205], [-4.939, 8.698, 7.205], [-8.232, 8.698, 7.205], [0.0, 0.791, 7.985], [-3.293, 0.791, 7.985], [-6.586, 0.791, 7.985], [0.0, 3.954, 7.985], [-3.293, 3.954, 7.985], [-6.586, 3.954, 7.985], [0.0, 7.117, 7.985], [-3.293, 7.117, 7.985], [-6.586, 7.117, 7.985], [-1.646, 2.374, 9.834], [-4.939, 2.374, 9.838], [-8.229, 2.375, 9.837], [-1.645, 5.536, 9.836], [-4.938, 5.536, 9.836], [-8.23, 5.536, 9.837], [-1.649, 8.699, 9.835], [-4.938, 8.699, 9.833], [-8.224, 8.699, 9.836], [-9.876, 0.794, 10.596], [-3.296, 0.793, 10.614], [-6.58, 0.794, 10.618], [-9.877, 3.954, 10.612], [-3.29, 3.954, 10.616], [-6.585, 3.955, 10.616], [-9.875, 7.115, 10.597], [-3.293, 7.115, 10.616], [-6.579, 7.116, 10.616], [0.003, 2.38, 11.542], [-3.291, 2.372, 11.546], [-6.583, 2.372, 11.562], [0.003, 5.525, 11.542], [-3.29, 5.534, 11.549], [-6.583, 5.537, 11.55], [0.005, 8.698, 11.576], [-3.301, 8.697, 11.546], [-6.573, 8.699, 11.546], [-1.631, 0.782, 12.355], [-4.936, 0.788, 12.39], [-8.242, 0.786, 12.359], [-1.643, 3.948, 12.385], [-4.94, 3.953, 12.374], [-8.225, 3.952, 12.384], [-1.627, 7.123, 12.363], [-4.93, 7.119, 12.39], [-8.238, 7.12, 12.362], [-9.873, 11.684, 14.559], [-6.742, 8.691, 14.482], [-13.183, 11.846, 14.564], [-12.916, 8.702, 14.53], [-6.566, 5.522, 14.628], [-6.605, 11.832, 14.73], [-13.149, 5.548, 14.585], [-9.862, 15.177, 14.543], [-9.237, 14.121, 17.487], [-6.582, 9.567, 17.52], [-13.858, 12.121, 17.641], [-10.727, 11.115, 17.665], [-9.451, 7.962, 17.851], [-6.305, 6.22, 17.765], [-13.315, 8.668, 17.652], [-12.337, 5.539, 17.673], [-8.896, 10.614, 20.625], [-6.426, 8.242, 20.625], [-13.836, 10.614, 20.625], [-11.366, 8.242, 20.625], [-8.896, 5.869, 20.625], [-6.426, 12.986, 20.625], [-13.836, 5.869, 20.625], [-11.366, 12.986, 20.625], [-8.896, 12.986, 23.102], [-6.426, 10.614, 23.102], [-13.836, 12.986, 23.102], [-11.366, 10.614, 23.102], [-8.896, 8.242, 23.102], [-6.426, 5.869, 23.102], [-13.836, 8.242, 23.102], [-11.366, 5.869, 23.102]]}, "structure_relaxed_by_DFT": {"cell_angstrom": [[0.0, 9.489, 0.0], [-9.879, 0.0, 0.0], [0.0, 0.0, 28.602]], "elements": ["Nb", "Nb", "Nb", "Nb", "Nb", "Nb", "Nb", "Nb", "Nb", "B", "B", "B", "B", "B", "B", "B", "B", "B", "B", "B", "B", "B", "B", "B", "B", "B", "B", "Nb", "Nb", "Nb", "Nb", "Nb", "Nb", "Nb", "Nb", "Nb", "Nb", "Nb", "Nb", "Nb", "Nb", "Nb", "Nb", "Nb", "Nb", "B", "B", "B", "B", "B", "B", "B", "B", "B", "B", "B", "B", "B", "B", "B", "B", "B", "B", "Nb", "Nb", "Nb", "Nb", "Nb", "Nb", "Nb", "Nb", "Nb", "Pb", "Pb", "Pb", "Pb", "Pb", "Pb", "Pb", "Pb", "Pb", "Pb", "Pb", "Pb", "Pb", "Pb", "Pb", "Pb", "Pb", "Pb", "Pb", "Pb", "Pb", "Pb", "Pb", "Pb", "Pb", "Pb", "Pb", "Pb", "Pb", "Pb", "Pb", "Pb"], "positions_angstrom": [[-9.879, 2.371, 5.5], [-3.293, 2.371, 5.5], [-6.586, 2.371, 5.5], [-9.879, 5.534, 5.5], [-3.293, 5.534, 5.5], [-6.586, 5.534, 5.5], [-9.879, 8.697, 5.5], [-3.293, 8.697, 5.5], [-6.586, 8.697, 5.5], [-1.647, 0.79, 6.255], [-4.94, 0.79, 6.255], [-8.233, 0.79, 6.255], [-1.647, 3.953, 6.255], [-4.94, 3.953, 6.255], [-8.233, 3.953, 6.255], [-1.647, 7.116, 6.255], [-4.94, 7.116, 6.255], [-8.233, 7.116, 6.255], [-1.646, 2.372, 7.205], [-4.939, 2.372, 7.205], [-8.232, 2.372, 7.205], [-1.646, 5.535, 7.205], [-4.939, 5.535, 7.205], [-8.232, 5.535, 7.205], [-1.646, 8.698, 7.205], [-4.939, 8.698, 7.205], [-8.232, 8.698, 7.205], [0.0, 0.791, 7.985], [-3.293, 0.791, 7.985], [-6.586, 0.791, 7.985], [0.0, 3.954, 7.985], [-3.293, 3.954, 7.985], [-6.586, 3.954, 7.985], [0.0, 7.117, 7.985], [-3.293, 7.117, 7.985], [-6.586, 7.117, 7.985], [-1.646, 2.371, 9.854], [-4.936, 2.372, 9.861], [-8.228, 2.371, 9.857], [-1.647, 5.532, 9.858], [-4.938, 5.534, 9.86], [-8.23, 5.534, 9.854], [-1.645, 8.695, 9.852], [-4.937, 8.696, 9.856], [-8.229, 8.696, 9.857], [-9.88, 0.789, 10.617], [-3.291, 0.789, 10.63], [-6.577, 0.79, 10.636], [-9.877, 3.952, 10.619], [-3.284, 3.953, 10.638], [-6.592, 3.953, 10.634], [-9.878, 7.115, 10.622], [-3.29, 7.114, 10.637], [-6.584, 7.114, 10.638], [0.0, 2.378, 11.541], [-3.288, 2.366, 11.55], [-6.584, 2.372, 11.557], [0.004, 5.527, 11.545], [-3.292, 5.535, 11.558], [-6.589, 5.535, 11.546], [0.001, 8.696, 11.582], [-3.294, 8.697, 11.548], [-6.577, 8.694, 11.558], [-1.632, 0.778, 12.384], [-4.928, 0.772, 12.412], [-8.24, 0.781, 12.374], [-1.623, 3.946, 12.406], [-4.938, 3.954, 12.383], [-8.253, 3.948, 12.406], [-1.632, 7.12, 12.387], [-4.934, 7.134, 12.409], [-8.245, 7.125, 12.391], [-9.861, 11.466, 14.578], [-6.796, 8.724, 14.566], [-13.143, 11.851, 14.565], [-12.896, 8.698, 14.553], [-6.591, 5.554, 14.532], [-6.575, 11.867, 14.594], [-13.179, 5.54, 14.595], [-9.897, 15.193, 14.588], [-9.136, 13.138, 17.205], [-6.756, 10.352, 17.489], [-14.08, 12.681, 17.548], [-11.322, 10.529, 17.477], [-9.238, 7.892, 17.305], [-6.534, 5.817, 17.628], [-14.004, 8.273, 17.489], [-11.777, 5.675, 17.534], [-9.118, 10.485, 20.166], [-6.648, 8.113, 20.166], [-14.057, 10.485, 20.166], [-11.587, 8.113, 20.166], [-9.118, 5.741, 20.166], [-6.648, 12.858, 20.166], [-14.057, 5.741, 20.166], [-11.587, 12.858, 20.166], [-9.118, 12.858, 22.643], [-6.648, 10.485, 22.643], [-14.057, 12.858, 22.643], [-11.587, 10.485, 22.643], [-9.118, 8.113, 22.643], [-6.648, 5.741, 22.643], [-14.057, 8.113, 22.643], [-11.587, 5.741, 22.643]]}, "work_of_adhesion_is_capped": "The calculated work to part is larger than the metal's own work of cohesion, so the work of adhesion is the latter. The work to part is the interface's, and a margin of under about 0.1 J/m² doesn't settle which would break first.", "notes_on_the_results": {"warnings": ["The first layer's atoms have moved sideways against one another by 1.5 Å in rms, so that layer has turned or rearranged under the rest of the film, and the results are for that structure. In PET-MAD this placing takes 2.12 J/m² to part, against a median of 1.73 for all 16.", "Relaxed from where they part, the two sides would give 2.67 J/m². The work to part is less, since a side lies lower when it's relaxed as it was first made."]}, "run_times": ["search of a film's placings with PET-MAD (104 atoms): 81 s on 16 vCPUs (AMD EPYC).", "r²SCAN+rVV10 relaxation of a slab, 5 runs (32 to 104 atoms): 59 to 669 s each on 16 vCPUs (AMD EPYC)."]}